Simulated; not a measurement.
{"material": "amorphous NbTaO₅ on Si", "family": "amorphous insulators on silicon, germanium and other cubic channels", "design": {"channel": "Si", "host": "Nb", "guest": "Ta", "share": 0.5, "nitrogen": 0}, "what": "one periodic stack of amorphous NbTaO₅ and Si(001), with two interfaces", "formula": "Nb16Ta16O96Si88", "method": "A stack is periodic, with two abrupt interfaces on Si(001), and has no native oxide, interlayer, hydrogen or fixed charge. The insulator has just enough extra anions to take the electrons of the faces' cut bonds. The insulator was melted and quenched between the faces by the learned potential PET-MAD, with every mass set to 25 u, under restraints that keep the channel whole, its back bonds free of anions, the anions apart and the film unpolarised. Then r²SCAN relaxed it for up to about eight steps at one k-point, with the channel's inner planes held, and lined up the two sides by the potentials at their atoms. The insulator's edges are medians over 6 cells of the glass alone, which PET-MAD quenched and r²SCAN relaxed. They are from PBE0 with 1/ε∞ of exact exchange, in one snapshot of PET-MAD's zero-point and 300 K vibrations. The channel's edges are HSE06's at r²SCAN's lattice, with the valence edge raised as spin–orbit coupling raises r²SCAN's. The code is our DFT code, but for the channel's lattice and spin–orbit shift and the glass's ε∞, which are VASP's.", "check_against_measurements": {"summary": "This method failed its check, against internal photoemission from one group on 12 channels and photoemission from seven groups on silicon. Between channels, a change in the insulator's conduction edge over the channel's valence edge was 0.68 eV off (root mean square), where 0.5 was allowed and predicting no change gives 0.70. A change of insulator was 0.69 eV off for electrons, against 0.64, and 0.87 for holes, against 0.92. Without silica, both were about twice as far off as predicting no change. Against internal photoemission, the conduction edges of insulators other than silica lay 0.5 eV too low on silicon, on average, and 0.5 eV too high on germanium. Barriers for holes were 0.7 eV too high on average, and Al₂O₃'s and HfO₂'s on silicon 0.9 to 2.3 eV too high. Nine of the alloy channels weren't compared, SiGe among them. The channel's gap, which the barrier for electrons subtracts, is unchecked, as are the density, the permittivity and the bonds.", "properties": {}}, "caveats": ["The potential feels no long-range field, and it sets where the ions near the interface end up, and so the interface's dipole. Melting eight pairs again in r²SCAN moved their mean barriers by up to 0.7 eV, and the standard errors leave that out.", "A stack has a gap if r²SCAN gives it over 0.3 eV at its one k-point. The others are averaged in, and the mean is unsound if they are the majority.", "By our own rule, a cell is partly crystallised if its cations' strongest Bragg peak is over half a perfect crystal's. Glassy ones have 0.15 to 0.4 of it, and some lie between.", "The hybrid's gaps of these glasses can miss those of real films by about 2 eV either way. Silica's is 9.9 eV against a measured 8.9 (Afanas'ev and Stesmans, 2000)."], "against_photoemission": "This very pair wasn't compared. In the check's Ta₂O₅ on Si, the barrier for holes is 0.53 eV above one group's measured value. This design may miss by another amount.", "this_stack": {"electron_barrier_ev": 0.625, "hole_barrier_ev": 3.348, "r2scan_gap_at_one_k_point_ev": 0.749}, "mean_of_all_stacks": {"electron_barrier_ev": 0.325, "hole_barrier_ev": 3.646, "percent_with_a_gap": 60.0}, "partly_crystallised": false, "strongest_bragg_peak_of_the_cations": 0.31, "mean_atom_of_the_channel_faces": {"bonds_to_insulator_anions": 2.0, "bonds_to_insulator_cations": 0.0, "bonds_along_the_face": 0.0, "share_with_under_four_bonds": 0.0}, "largest_force_left_ev_angstrom": 0.059, "quench_ps": 14.4, "structure_from_learned_potential": {"lattice_angstrom": [[10.88, 0.0, 0.0], [0.0, 10.88, 0.0], [0.0, 0.0, 34.731]], "sites_fractional": [["Si", 0.0238, 0.0153, 0.3919], ["Si", 0.2278, 0.2185, 0.3909], ["Si", 0.9624, 0.488, 0.3926], ["Si", 0.2546, 0.7809, 0.3942], ["Si", 0.4609, 0.9838, 0.3916], ["Si", 0.7592, 0.2825, 0.3918], ["Si", 0.5247, 0.5153, 0.3912], ["Si", 0.7269, 0.7198, 0.3904], ["Si", 0.1193, 0.3767, 0.3577], ["Si", 0.3643, 0.1193, 0.3485], ["Si", 0.1248, 0.8794, 0.3497], ["Si", 0.3679, 0.6267, 0.3581], ["Si", 0.6256, 0.3807, 0.3486], ["Si", 0.8703, 0.1264, 0.3573], ["Si", 0.6179, 0.8756, 0.3568], ["Si", 0.866, 0.6211, 0.3489], ["Si", 0.9977, 0.2497, 0.3158], ["Si", 0.2465, 0.9969, 0.3097], ["Si", 0.9982, 0.7491, 0.3132], ["Si", 0.2474, 0.4994, 0.3167], ["Si", 0.4976, 0.2483, 0.3131], ["Si", 0.7474, 0.9994, 0.3165], ["Si", 0.4959, 0.7484, 0.3158], ["Si", 0.7484, 0.4988, 0.3096], ["Si", 0.125, 0.125, 0.2741], ["Si", 0.375, 0.375, 0.2741], ["Si", 0.125, 0.625, 0.2741], ["Si", 0.375, 0.875, 0.2741], ["Si", 0.625, 0.125, 0.2741], ["Si", 0.875, 0.375, 0.2741], ["Si", 0.625, 0.625, 0.2741], ["Si", 0.875, 0.875, 0.2741], ["Si", 0.0, 0.0, 0.2349], ["Si", 0.25, 0.25, 0.2349], ["Si", 0.0, 0.5, 0.2349], ["Si", 0.25, 0.75, 0.2349], ["Si", 0.5, 0.0, 0.2349], ["Si", 0.75, 0.25, 0.2349], ["Si", 0.5, 0.5, 0.2349], ["Si", 0.75, 0.75, 0.2349], ["Si", 0.125, 0.375, 0.1958], ["Si", 0.375, 0.125, 0.1958], ["Si", 0.125, 0.875, 0.1958], ["Si", 0.375, 0.625, 0.1958], ["Si", 0.625, 0.375, 0.1958], ["Si", 0.875, 0.125, 0.1958], ["Si", 0.625, 0.875, 0.1958], ["Si", 0.875, 0.625, 0.1958], ["Si", 0.0, 0.25, 0.1566], ["Si", 0.25, 0.0, 0.1566], ["Si", 0.0, 0.75, 0.1566], ["Si", 0.25, 0.5, 0.1566], ["Si", 0.5, 0.25, 0.1566], ["Si", 0.75, 0.0, 0.1566], ["Si", 0.5, 0.75, 0.1566], ["Si", 0.75, 0.5, 0.1566], ["Si", 0.125, 0.125, 0.1175], ["Si", 0.375, 0.375, 0.1175], ["Si", 0.125, 0.625, 0.1175], ["Si", 0.375, 0.875, 0.1175], ["Si", 0.625, 0.125, 0.1175], ["Si", 0.875, 0.375, 0.1175], ["Si", 0.625, 0.625, 0.1175], ["Si", 0.875, 0.875, 0.1175], ["Si", 0.9965, 0.0, 0.0788], ["Si", 0.2496, 0.2545, 0.0781], ["Si", 0.0017, 0.499, 0.0791], ["Si", 0.2561, 0.7408, 0.0797], ["Si", 0.4983, 0.0045, 0.0791], ["Si", 0.7538, 0.2467, 0.0779], ["Si", 0.503, 0.4986, 0.0763], ["Si", 0.7517, 0.7474, 0.0774], ["Si", 0.1247, 0.3773, 0.0387], ["Si", 0.3815, 0.1391, 0.0394], ["Si", 0.1152, 0.8577, 0.0457], ["Si", 0.3802, 0.6242, 0.0362], ["Si", 0.6315, 0.372, 0.0383], ["Si", 0.881, 0.1251, 0.037], ["Si", 0.6224, 0.8759, 0.0412], ["Si", 0.8809, 0.6212, 0.039], ["Si", 0.9851, 0.2732, 0.9975], ["Si", 0.2535, 0.9842, 0.0172], ["Si", 0.0272, 0.72, 0.999], ["Si", 0.2354, 0.5154, 0.9993], ["Si", 0.5349, 0.2318, 0.9957], ["Si", 0.732, 0.0121, 0.003], ["Si", 0.4692, 0.7909, 0.0004], ["Si", 0.7774, 0.4777, 0.0007], ["Ta", 0.9045, 0.7897, 0.7078], ["O", 0.5523, 0.2702, 0.6419], ["O", 0.867, 0.6473, 0.8944], ["O", 0.6916, 0.689, 0.5422], ["O", 0.6964, 0.1929, 0.5519], ["O", 0.3828, 0.678, 0.8481], ["O", 0.7515, 0.423, 0.6571], ["O", 0.9365, 0.8983, 0.7518], ["O", 0.2998, 0.4483, 0.963], ["O", 0.4937, 0.0898, 0.7177], ["O", 0.8445, 0.9279, 0.8903], ["O", 0.9869, 0.9252, 0.4281], ["Nb", 0.8782, 0.0954, 0.6648], ["O", 0.9684, 0.7721, 0.9594], ["O", 0.1981, 0.5305, 0.7303], ["Ta", 0.6575, 0.2213, 0.9003], ["O", 0.0729, 0.7482, 0.7125], ["Nb", 0.1379, 0.3407, 0.8416], ["O", 0.9493, 0.1207, 0.5423], ["Ta", 0.1639, 0.1071, 0.9346], ["O", 0.8722, 0.4447, 0.7359], ["O", 0.0596, 0.1021, 0.6573], ["O", 0.0472, 0.0404, 0.9024], ["O", 0.6831, 0.8506, 0.8258], ["O", 0.2942, 0.8845, 0.7098], ["Nb", 0.9369, 0.6152, 0.847], ["O", 0.0577, 0.4324, 0.6609], ["Nb", 0.2393, 0.708, 0.7156], ["O", 0.7446, 0.1137, 0.6987], ["O", 0.1648, 0.0276, 0.9822], ["O", 0.6762, 0.7409, 0.9201], ["O", 0.9025, 0.0218, 0.8251], ["Ta", 0.4594, 0.284, 0.8169], ["Nb", 0.8162, 0.0639, 0.5602], ["O", 0.4261, 0.465, 0.6643], ["O", 0.2662, 0.6705, 0.6618], ["Ta", 0.585, 0.406, 0.6763], ["O", 0.4387, 0.6166, 0.5208], ["O", 0.4447, 0.1707, 0.5699], ["O", 0.815, 0.7565, 0.4269], ["Ta", 0.5502, 0.5686, 0.5524], ["O", 0.9456, 0.7568, 0.4958], ["O", 0.2481, 0.7366, 0.7736], ["O", 0.4883, 0.8062, 0.9537], ["Nb", 0.8088, 0.8057, 0.5303], ["O", 0.8162, 0.102, 0.6158], ["O", 0.5662, 0.0668, 0.9158], ["Ta", 0.4093, 0.2028, 0.6204], ["O", 0.718, 0.5466, 0.964], ["O", 0.0999, 0.6998, 0.8469], ["O", 0.7549, 0.2504, 0.7718], ["Ta", 0.3751, 0.3772, 0.9172], ["O", 0.7754, 0.9291, 0.9667], ["Nb", 0.4394, 0.9452, 0.6908], ["O", 0.487, 0.4044, 0.5747], ["O", 0.4958, 0.5179, 0.9178], ["Ta", 0.5903, 0.6905, 0.7323], ["O", 0.9904, 0.5808, 0.429], ["O", 0.6036, 0.6012, 0.6813], ["O", 0.7624, 0.7487, 0.7373], ["Nb", 0.8982, 0.1036, 0.8747], ["O", 0.4021, 0.0546, 0.6448], ["O", 0.4964, 0.0762, 0.4269], ["O", 0.3569, 0.8888, 0.0026], ["O", 0.6239, 0.6202, 0.4057], ["Ta", 0.2418, 0.6571, 0.8201], ["O", 0.5951, 0.3175, 0.7205], ["Ta", 0.642, 0.1397, 0.7445], ["O", 0.8897, 0.6337, 0.6799], ["O", 0.6672, 0.2476, 0.4274], ["O", 0.054, 0.2257, 0.9589], ["O", 0.5242, 0.7131, 0.7841], ["Nb", 0.4377, 0.6467, 0.6529], ["O", 0.2289, 0.4915, 0.8077], ["Nb", 0.741, 0.4207, 0.78], ["O", 0.4737, 0.8186, 0.6527], ["O", 0.2629, 0.4234, 0.8812], ["O", 0.9282, 0.2637, 0.6807], ["O", 0.8785, 0.3744, 0.9865], ["O", 0.0934, 0.3234, 0.7881], ["O", 0.0172, 0.2284, 0.8611], ["O", 0.283, 0.2262, 0.9246], ["O", 0.5272, 0.1539, 0.7929], ["Nb", 0.5615, 0.2928, 0.5407], ["O", 0.4805, 0.8752, 0.8679], ["Nb", 0.2215, 0.3858, 0.7558], ["O", 0.1231, 0.1202, 0.4064], ["O", 0.3627, 0.8793, 0.4072], ["Nb", 0.1145, 0.2655, 0.6666], ["O", 0.0375, 0.4736, 0.8575], ["O", 0.6404, 0.4352, 0.5232], ["O", 0.5165, 0.285, 0.9522], ["Ta", 0.9847, 0.7537, 0.4433], ["O", 0.3016, 0.9865, 0.9199], ["O", 0.8861, 0.9173, 0.6726], ["O", 0.4915, 0.287, 0.8758], ["O", 0.494, 0.6296, 0.6021], ["O", 0.4171, 0.6628, 0.7169], ["Nb", 0.5558, 0.7433, 0.8353], ["Nb", 0.8299, 0.9022, 0.7944], ["O", 0.8647, 0.879, 0.5736], ["O", 0.5617, 0.8602, 0.7189], ["Ta", 0.6583, 0.556, 0.9109], ["Ta", 0.8969, 0.4601, 0.684], ["O", 0.134, 0.6205, 0.9867], ["O", 0.3818, 0.3528, 0.7695], ["O", 0.7428, 0.9538, 0.5167], ["O", 0.2491, 0.2669, 0.6302], ["O", 0.7103, 0.3922, 0.9016], ["O", 0.8389, 0.4976, 0.817], ["O", 0.4908, 0.4229, 0.4266], ["O", 0.483, 0.2474, 0.4929], ["O", 0.5937, 0.3936, 0.8117], ["O", 0.3196, 0.2526, 0.4265], ["O", 0.8117, 0.1626, 0.9209], ["Ta", 0.4923, 0.2497, 0.4402], ["Ta", 0.4613, 0.9332, 0.9163], ["O", 0.8646, 0.3811, 0.4067], ["O", 0.6375, 0.6109, 0.8576], ["O", 0.7097, 0.0001, 0.7671], ["O", 0.6504, 0.5361, 0.7527], ["O", 0.6323, 0.1178, 0.9906], ["O", 0.8908, 0.7446, 0.8135], ["Nb", 0.827, 0.8147, 0.9276], ["O", 0.1607, 0.752, 0.4303], ["O", 0.1925, 0.2687, 0.7139], ["O", 0.7281, 0.1722, 0.8551], ["O", 0.288, 0.2481, 0.8324]]}, "structure_after_r2scan": {"lattice_angstrom": [[10.88, 0.0, 0.0], [0.0, 10.88, 0.0], [0.0, 0.0, 34.731]], "sites_fractional": [["Si", 0.0266, 0.0141, 0.3916], ["Si", 0.2305, 0.2172, 0.3908], ["Si", 0.9637, 0.4865, 0.3911], ["Si", 0.2573, 0.7811, 0.3933], ["Si", 0.4626, 0.9838, 0.3909], ["Si", 0.7612, 0.2823, 0.3908], ["Si", 0.5275, 0.5145, 0.3904], ["Si", 0.7295, 0.718, 0.3894], ["Si", 0.1218, 0.3757, 0.3577], ["Si", 0.3659, 0.119, 0.3482], ["Si", 0.126, 0.8787, 0.3494], ["Si", 0.3696, 0.6258, 0.3582], ["Si", 0.6268, 0.3799, 0.3481], ["Si", 0.8718, 0.1251, 0.3575], ["Si", 0.6201, 0.8755, 0.3569], ["Si", 0.867, 0.6197, 0.3479], ["Si", 0.9985, 0.2494, 0.3158], ["Si", 0.2469, 0.9971, 0.3094], ["Si", 0.9987, 0.7492, 0.3128], ["Si", 0.2484, 0.4994, 0.3163], ["Si", 0.4981, 0.2483, 0.3128], ["Si", 0.7483, 0.9994, 0.3161], ["Si", 0.4968, 0.7486, 0.3158], ["Si", 0.7483, 0.4984, 0.3089], ["Si", 0.125, 0.125, 0.2741], ["Si", 0.375, 0.375, 0.2741], ["Si", 0.125, 0.625, 0.2741], ["Si", 0.375, 0.875, 0.2741], ["Si", 0.625, 0.125, 0.2741], ["Si", 0.875, 0.375, 0.2741], ["Si", 0.625, 0.625, 0.2741], ["Si", 0.875, 0.875, 0.2741], ["Si", 0.0, 0.0, 0.2349], ["Si", 0.25, 0.25, 0.2349], ["Si", 0.0, 0.5, 0.2349], ["Si", 0.25, 0.75, 0.2349], ["Si", 0.5, 0.0, 0.2349], ["Si", 0.75, 0.25, 0.2349], ["Si", 0.5, 0.5, 0.2349], ["Si", 0.75, 0.75, 0.2349], ["Si", 0.125, 0.375, 0.1958], ["Si", 0.375, 0.125, 0.1958], ["Si", 0.125, 0.875, 0.1958], ["Si", 0.375, 0.625, 0.1958], ["Si", 0.625, 0.375, 0.1958], ["Si", 0.875, 0.125, 0.1958], ["Si", 0.625, 0.875, 0.1958], ["Si", 0.875, 0.625, 0.1958], ["Si", 0.0, 0.25, 0.1566], ["Si", 0.25, 0.0, 0.1566], ["Si", 0.0, 0.75, 0.1566], ["Si", 0.25, 0.5, 0.1566], ["Si", 0.5, 0.25, 0.1566], ["Si", 0.75, 0.0, 0.1566], ["Si", 0.5, 0.75, 0.1566], ["Si", 0.75, 0.5, 0.1566], ["Si", 0.125, 0.125, 0.1175], ["Si", 0.375, 0.375, 0.1175], ["Si", 0.125, 0.625, 0.1175], ["Si", 0.375, 0.875, 0.1175], ["Si", 0.625, 0.125, 0.1175], ["Si", 0.875, 0.375, 0.1175], ["Si", 0.625, 0.625, 0.1175], ["Si", 0.875, 0.875, 0.1175], ["Si", 0.9972, 0.0001, 0.0789], ["Si", 0.251, 0.2533, 0.0777], ["Si", 0.0011, 0.5005, 0.0787], ["Si", 0.2576, 0.7413, 0.0793], ["Si", 0.4984, 0.005, 0.0785], ["Si", 0.7548, 0.2455, 0.0783], ["Si", 0.5029, 0.4997, 0.0764], ["Si", 0.7513, 0.7488, 0.0771], ["Si", 0.1272, 0.3792, 0.0387], ["Si", 0.3815, 0.1385, 0.0377], ["Si", 0.1183, 0.8611, 0.0455], ["Si", 0.3855, 0.6281, 0.0348], ["Si", 0.6317, 0.371, 0.0394], ["Si", 0.8842, 0.1275, 0.0367], ["Si", 0.6258, 0.8803, 0.0399], ["Si", 0.8805, 0.6244, 0.0379], ["Si", 0.989, 0.2759, 0.9977], ["Si", 0.2565, 0.9823, 0.0148], ["Si", 0.0313, 0.7241, 0.9997], ["Si", 0.2359, 0.5201, 0.0001], ["Si", 0.5358, 0.2361, 0.9955], ["Si", 0.7346, 0.0197, 0.0021], ["Si", 0.4755, 0.7979, 0.9985], ["Si", 0.7785, 0.4732, 0.0023], ["Ta", 0.9249, 0.8206, 0.7048], ["O", 0.5653, 0.3098, 0.6517], ["O", 0.8987, 0.6984, 0.8849], ["O", 0.6977, 0.6726, 0.5457], ["O", 0.7162, 0.1701, 0.5422], ["O", 0.4094, 0.6976, 0.845], ["O", 0.754, 0.4657, 0.6561], ["O", 0.9492, 0.9435, 0.7456], ["O", 0.2953, 0.4527, 0.9622], ["O", 0.5193, 0.1092, 0.7198], ["O", 0.8405, 0.9537, 0.8894], ["O", 0.9903, 0.9235, 0.4277], ["Nb", 0.8946, 0.1206, 0.6618], ["O", 0.9789, 0.7826, 0.9594], ["O", 0.2144, 0.5613, 0.7305], ["Ta", 0.6615, 0.234, 0.8976], ["O", 0.0921, 0.7858, 0.711], ["Nb", 0.1457, 0.3556, 0.8406], ["O", 0.9697, 0.0949, 0.5405], ["Ta", 0.1684, 0.1115, 0.9333], ["O", 0.8841, 0.4572, 0.7302], ["O", 0.0731, 0.1277, 0.661], ["O", 0.0517, 0.043, 0.9009], ["O", 0.7249, 0.849, 0.8238], ["O", 0.3124, 0.9176, 0.7082], ["Nb", 0.9538, 0.6443, 0.8389], ["O", 0.0796, 0.4661, 0.662], ["Nb", 0.2578, 0.7362, 0.7164], ["O", 0.78, 0.1412, 0.7016], ["O", 0.1697, 0.0228, 0.9785], ["O", 0.7093, 0.733, 0.9263], ["O", 0.9214, 0.0441, 0.8238], ["Ta", 0.4679, 0.3105, 0.8146], ["Nb", 0.8345, 0.0461, 0.559], ["O", 0.4448, 0.5015, 0.6711], ["O", 0.2761, 0.6946, 0.6625], ["Ta", 0.6052, 0.4575, 0.6855], ["O", 0.456, 0.584, 0.5191], ["O", 0.4956, 0.164, 0.5793], ["O", 0.8204, 0.7547, 0.4254], ["Ta", 0.558, 0.5543, 0.5555], ["O", 0.951, 0.7462, 0.4959], ["O", 0.2648, 0.7631, 0.7735], ["O", 0.5083, 0.8215, 0.9519], ["Nb", 0.8186, 0.7862, 0.5319], ["O", 0.8287, 0.106, 0.6127], ["O", 0.5687, 0.0862, 0.9142], ["Ta", 0.4373, 0.2576, 0.6214], ["O", 0.7054, 0.5318, 0.9659], ["O", 0.1253, 0.7106, 0.8465], ["O", 0.776, 0.2766, 0.7774], ["Ta", 0.3742, 0.3839, 0.9182], ["O", 0.7852, 0.9433, 0.9649], ["Nb", 0.4499, 0.9827, 0.6863], ["O", 0.4869, 0.3892, 0.5787], ["O", 0.4881, 0.5307, 0.9175], ["Ta", 0.6129, 0.734, 0.728], ["O", 0.9946, 0.5802, 0.427], ["O", 0.6174, 0.6562, 0.6747], ["O", 0.7856, 0.7744, 0.7372], ["Nb", 0.9055, 0.1158, 0.8753], ["O", 0.4101, 0.1089, 0.6496], ["O", 0.499, 0.0767, 0.4263], ["O", 0.3553, 0.886, 0.9974], ["O", 0.6274, 0.6183, 0.4054], ["Ta", 0.2654, 0.6753, 0.8188], ["O", 0.6321, 0.3362, 0.725], ["Ta", 0.6637, 0.1633, 0.7451], ["O", 0.9086, 0.6619, 0.6783], ["O", 0.6687, 0.247, 0.4265], ["O", 0.0595, 0.2273, 0.9587], ["O", 0.5586, 0.7339, 0.7811], ["Nb", 0.4477, 0.6799, 0.6512], ["O", 0.2537, 0.5102, 0.8064], ["Nb", 0.7411, 0.442, 0.7738], ["O", 0.4676, 0.8528, 0.6473], ["O", 0.2605, 0.4304, 0.8811], ["O", 0.9356, 0.2999, 0.6624], ["O", 0.8816, 0.3754, 0.9856], ["O", 0.1084, 0.3443, 0.7856], ["O", 0.0344, 0.2428, 0.8631], ["O", 0.2891, 0.2299, 0.9228], ["O", 0.5454, 0.1822, 0.7933], ["Nb", 0.5785, 0.2701, 0.5418], ["O", 0.5157, 0.8894, 0.8668], ["Nb", 0.2341, 0.41, 0.754], ["O", 0.1268, 0.1181, 0.4062], ["O", 0.364, 0.8803, 0.4068], ["Nb", 0.1299, 0.2973, 0.6621], ["O", 0.0368, 0.4902, 0.8468], ["O", 0.6623, 0.4184, 0.5351], ["O", 0.5131, 0.297, 0.9526], ["Ta", 0.9887, 0.7511, 0.4428], ["O", 0.311, 0.9928, 0.9156], ["O", 0.9007, 0.9385, 0.6674], ["O", 0.4985, 0.3069, 0.873], ["O", 0.4886, 0.6342, 0.6009], ["O", 0.4345, 0.7049, 0.7158], ["Nb", 0.5845, 0.7591, 0.834], ["Nb", 0.8568, 0.9267, 0.7909], ["O", 0.879, 0.8654, 0.5741], ["O", 0.591, 0.8921, 0.7079], ["Ta", 0.6528, 0.5604, 0.9139], ["Ta", 0.9102, 0.4878, 0.6797], ["O", 0.1348, 0.6234, 0.9861], ["O", 0.3941, 0.3681, 0.7642], ["O", 0.7546, 0.9317, 0.5166], ["O", 0.2641, 0.3029, 0.627], ["O", 0.7125, 0.4066, 0.8987], ["O", 0.8331, 0.5421, 0.807], ["O", 0.494, 0.4208, 0.4259], ["O", 0.4947, 0.247, 0.4945], ["O", 0.5944, 0.4315, 0.8053], ["O", 0.3233, 0.2511, 0.4264], ["O", 0.8187, 0.186, 0.9192], ["Ta", 0.4955, 0.249, 0.4406], ["Ta", 0.4723, 0.9461, 0.9145], ["O", 0.8653, 0.3814, 0.4061], ["O", 0.6501, 0.6288, 0.8613], ["O", 0.7236, 0.0199, 0.7686], ["O", 0.6512, 0.5514, 0.7355], ["O", 0.6341, 0.1236, 0.9881], ["O", 0.9428, 0.7721, 0.8024], ["Nb", 0.8459, 0.8304, 0.9267], ["O", 0.1645, 0.7502, 0.4295], ["O", 0.1995, 0.301, 0.7103], ["O", 0.7335, 0.18, 0.8536], ["O", 0.2984, 0.2687, 0.8275]]}, "definitions": "The barrier for holes is the channel's valence edge less the insulator's, and that for electrons is the insulator's conduction edge less the channel's. By our own rule, the glass's valence edge passes over one filled level for every 20 anions, which in oxides usually puts it 0.2 to 0.7 eV under the highest, and with nitrogen can put it further. Its conduction edge passes over up to as many empty levels that are spread over fewer than ten atoms.", "run_times": ["r²SCAN and HSE06 on the channel's crystal in our DFT code (8 atoms): 26 s on 16 vCPUs (Intel Xeon).", "melt, quench and vibrations of the glass with PET-MAD, 6 runs (98 atoms): 1,525 to 1,622 s each on 4 vCPUs (AMD EPYC).", "r²SCAN relaxation of the glass in our DFT code, 6 runs (98 atoms): 204 to 607 s each on 16 vCPUs (AMD EPYC, Intel Xeon).", "levels of the glass in our DFT code, once with HSE06 and twice with dielectric-dependent PBE0, 6 runs (98 atoms): 235 to 574 s each on 16 vCPUs (AMD EPYC, Intel Xeon).", "melt and quench of the insulator on the channel with PET-MAD, 10 runs (216 atoms): 1,036 to 6,922 s each on 16 vCPUs (AMD EPYC).", "r²SCAN relaxation of the stack in our DFT code, 10 runs (216 atoms): 163 to 424 s each on 16 vCPUs (AMD EPYC, Intel Xeon)."]}